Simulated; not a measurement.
{"formula": "BaCuCmO2(BO3)", "space_group": "P4bm", "property": "magnetic ground state among collinear orders", "method": {"name": "r²SCAN+U (U = 3 eV on Cu)", "program": "dft", "known_error": "It can choose the wrong order, or give one to a crystal that really has none, and on three antiferromagnets of divalent Cu in our tests, r²SCAN with a U made the strongest coupling 1.3 to 1.9 times the measured one."}, "notes": ["The moments are spins alone, and a site's is that within a sphere whose radius is about 0.4 of its atom's shortest bond.", "The values with spin–orbit coupling rest on a further run, with no atom moved and the spins started along c. All the others leave it out.", "Nearly all the compounds of Cm from which the hull is built are copies of like elements' compounds, so a missing competing phase is likelier than usual.", "In our tests on ten oxides and oxychlorides of divalent Cu, the gap in r²SCAN with a U missed measured ones by 0.4 eV on average, and was from 1.0 too narrow to 0.4 too wide.", "With spin–orbit coupling a gap in r²SCAN+U is usually too narrow, so it needn't be nearer the real one than the gap without."], "caution": "Some of these results are doubtful; see the notes after them.", "structure": {"cell": {"a": 5.519, "c": 7.457}, "sites": [["Ba", "2a", 0, 0, 0], ["Cu", "2b", 0.5, 0, 0.2715], ["Cm", "2a", 0, 0, 0.4938], ["B", "2b", 0.5, 0, 0.7598], ["O", "2b", 0.5, 0, 0.9455], ["O", "4c", 0.1554, 0.6554, 0.6713], ["O", "4c", 0.2526, 0.7526, 0.2898]], "relaxed_in": "r²SCAN+U (U = 3 eV on Cu)", "starting_structure": "a guess, made by putting other elements into another crystal's structure, with its cell estimated from like compounds, by learned potentials and a fit to DFT's volumes"}, "values": {"magnetic_order": "antiferromagnetic", "kind_of_order_is_decided_in_this_method": true, "net_moment_μB_per_formula_unit": 0.0, "site_moments_μB": {"Cu": [0.6, -0.6], "Cm": [6.52, -6.52]}, "with_spin_orbit": {"sizes_of_spin_moments_μB": {"Cu": 0.59, "Cm": 6.34}}, "without_it_on_the_same_k_points": {"sizes_of_spin_moments_μB": {"Cu": 0.6, "Cm": 6.52}}, "list_of_orders": [{"order": "spins opposed in half of the Cm–Cu pairs at 3.21 Å, all of the Cu–Cu pairs at 3.90 Å, all of the Cm–Cm pairs at 3.90 Å and all of the Cu–Cu pairs at 7.49 Å", "energy_meV_per_magnetic_atom": -111}, {"order": "the ground state's order (spins opposed in half of the Cm–Cu pairs at 3.21 Å, all of the Cu–Cu pairs at 3.90 Å, all of the Cm–Cm pairs at 3.90 Å and none of the Cu–Cu pairs at 7.49 Å)", "energy_meV_per_magnetic_atom": -111}, {"order": "spins opposed in half of the Cm–Cu pairs at 3.21 Å, all of the Cu–Cu pairs at 3.90 Å, none of the Cm–Cm pairs at 3.90 Å and none of the Cu–Cu pairs at 7.49 Å", "energy_meV_per_magnetic_atom": -107}, {"order": "Cm opposed to Cu (spins opposed in all of the Cm–Cu pairs at 3.21 Å, none of the Cu–Cu pairs at 3.90 Å, none of the Cm–Cm pairs at 3.90 Å and none of the Cu–Cu pairs at 7.49 Å)", "energy_meV_per_magnetic_atom": -27}, {"order": "parallel spins (0.2 μB on Cu)", "energy_meV_per_magnetic_atom": 0}]}, "ground_state": {"method": "r²SCAN+U", "program": "dft", "energy_above_hull_meV_per_atom": 0}, "notes_on_the_results": {"notes": ["By their coarse meshes of k-points, the list's energies can be several meV off.", "Spins are opposed in half of the Cm–Cu pairs at 3.22 Å and in all of the Cm–Cm pairs at 3.90 Å. The spins form alternating (100) layers, 2.8 Å apart. The pairs that O bridges at over 140° are Cu–O–Cu at 3.90 Å (172°), all opposed.", "This is the lowest state found from 15 collinear starts. The list's distances and energies, per Cu or Cm atom, are from rougher runs with fewer k-points, on the structure relaxed from parallel spins. With the two compared states relaxed and with the full k-points, this state lies 84 meV per Cu or Cm atom below the state that parallel spins led to. The order that is lowest in the list has no final run to set against this one, so the pattern of the opposed spins is in doubt. The list leaves out further states, from −77 up. In the list, the states at −27 and 0 are metals.", "The electrons with a U may settle in several states, and this is the lowest that a search found in this cell."]}}